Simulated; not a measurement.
{"property": "binding of a point defect to a dislocation", "host": "GaAs", "host_structure": "zinc-blende", "dislocation": "Frank partial of vacancy type", "burgers_vector": "1/3⟨111⟩, 3.27 Å long", "line": "⟨110⟩", "fault_plane": "{111}", "core": "Ga core", "form": "a bonding that the learned potential proposed, split or spread over 8 Å", "defect": "Se in place of As", "series": ["Substitutes for As, and its vacancy, at the Frank partial of vacancy type (Ga core) in GaAs, by defect", "Se in place of As at the dislocations of GaAs, by dislocation"], "definition": "The defect's energy in the perfect crystal less that at its best place found at the core, each over the same cell without it, so that a positive value means attraction. The defect is defined by the atoms added and removed, and may take any shape. The main value has the Fermi level at the middle of each method's own gap, and on each side the charge that HSE06 makes stable there, among those found. The cores' own bands keep their filling.", "cell": "A periodic cell of 616 atoms, 16.0 Å long along the line, has two straight dislocations of opposite sign, joined by a ribbon of intrinsic stacking fault. Each lies 18 Å from the nearest other, and the cell was strained to cancel its mean stress, except along the line. The two cores are chemically unlike, and can carry opposite charges, which shifts each one's electrostatic potential. One dislocation takes the defect.", "method": "Plane-wave PAW DFT in our DFT code, at 0 K, with no vibrations or spin–orbit coupling. Every run has a cutoff of 330 eV (the middle of its fade, and below the program's default for many elements), with our DFT code's larger frozen core for As, and Gaussian smearing of 0.01 eV. r²SCAN relaxed the structures, at its own lattice. The values in HSE06 and a dielectric-dependent r²SCAN hybrid (8.6% exact exchange, which is 1/ε∞ in r²SCAN) are single points on those. Each supercell's energy follows our DFT code's search for lower electronic states, magnetic ones included. The reference is a perfect supercell of 576 atoms with the same length along the line. Forces are under 0.02 eV/Å, at the k-point (¼, ¼, ¼). Charged cells have Kumagai and Oba's correction, with r²SCAN's static permittivity (a mean of 13.7), and the two cells are aligned by the potential at the atoms farthest from the cores. A charge counts only where our own test finds its carriers bound to the defect, and not spread through the cell or along a core. A carrier that only a hybrid's own relaxation would trap is missed.", "search": "At the core the learned potential PET-MAD made 61 relaxations, from unlike sites and from random leaps. At each charge of the main search another learned potential relaxed 41 starts. DFT relaxed 15 structures: the lowest of those and some sites picked for their strain or bonding, and at other charges its own lowest and some with a bond opened. The perfect crystal was searched likewise, with 3 in DFT.", "known_errors": "This kind of calculation missed its small check against measurements. In Si, r²SCAN binds neutral O 44% and neutral B 90% more strongly than measured, and neutral Au 53% more weakly, though measurements average over sites. A weaker check of sites, mostly against images of nitride alloys, passed with 9 of 10: in eight cases in GaN, AlN and diamond (four from one experiment) r²SCAN puts the solute on the observed side of the core, as its size alone would, and in GaN it picks the dislocation that gathers more Al, but not the one that gathers more Mg. Binding energies in other hosts, and the charge levels, are unchecked. In 15 repeats, a cell with 1.8 times the atoms changed r²SCAN's binding by 0.025 eV (3%) on average, and by up to 0.08 eV (20%) for a charged dopant in GaAs. In 5, a longer line changed it by 0.016 eV (1%) on average. In 29 random cases, two searches from different seeds, one twice as wide and neither with exchanges of atoms, gave main values within 0.05 eV in 25. For a vacancy and an interstitial in SiC they differed by 0.6 and 0.7 eV (19 and 66%). In 6 cases the energy at some charge differed by over 0.1 eV, so the other charges and the levels are less sure. On 67 bindings in 14 semiconductors, r²SCAN in VASP differed by 0.024 eV (2%) on average, and at most by 0.18 eV (43%), for Cu in InP. That leaves out five in which VASP ended in another spin state, and those in which it gave no value. In 58 tests of r²SCAN, PBEsol and RPBE on small cells, these settings gave forces within 0.5% of those at 600 eV with the default cores.", "doubts": ["A charged defect's binding here includes the electrostatic potential of a charged line, which depends on the distance to the other core, and in a real crystal on its screening."], "charge": {"at_the_core": 1, "in_the_perfect_crystal": 1}, "binding_energy_eV": {"r²SCAN": 0.29, "HSE06": 0.29, "dielectric-dependent r²SCAN hybrid": 0.29}, "agreement": "All find attraction. They span 0.00 eV, or 0% of their mean size.", "by_charge": {"+1": {"r²SCAN at the core": "4 Ga at 2.49–2.55 Å, 0.0 μB", "r²SCAN in the perfect crystal": "4 Ga at 2.56–2.57 Å, 0.0 μB", "binding_eV": {"r²SCAN": 0.29, "HSE06": 0.29}}, "0": {"r²SCAN at the core": "leaves electrons in a band", "r²SCAN in the perfect crystal": "leaves electrons in a band"}, "−1": {"r²SCAN at the core": "leaves electrons in a band", "r²SCAN in the perfect crystal": "leaves electrons in a band"}}, "charge_levels": {"about": "Transitions between the charges that count, in eV above the perfect crystal's valence edge, so with no shallow, hydrogen-like ones. HSE06 has only the charges that r²SCAN makes stable, or nearly so, in or near its gap, at the core or in the crystal. The core's are given only within the window in which the clean core stays neutral, as judged by the clean array's bands and by opening a bond to trap two carriers.", "r²SCAN": {"crystal's_gap": 0.96, "in_the_perfect_crystal": "none found", "window": [0.09, 0.85], "at_the_core": "none found", "binding_eV_with_the_Fermi_level_at_the_window's_ends": [0.29, 0.29]}, "HSE06": {"crystal's_gap": 1.36, "in_the_perfect_crystal": "none found", "window": [0.1, 1.22], "at_the_core": "none found", "binding_eV_with_the_Fermi_level_at_the_window's_ends": [0.29, 0.29]}}, "by_place": {"about": "r²SCAN's binding at each unlike place that it relaxed, with the charge +1 there and in the perfect crystal.", "columns": ["x from the core's middle (Å)", "y", "the clean site's volume (% over the crystal's)", "nearest atoms", "binding (eV)"], "rows": [[-0.2, -3.8, -5.3, "4 Ga at 2.49–2.55 Å", 0.29], [0.0, 5.6, -0.9, "4 Ga at 2.51–2.55 Å", 0.28], [-0.2, -3.8, -4.8, "4 Ga at 2.51–2.55 Å", 0.27], [-2.4, 2.6, -1.0, "4 Ga at 2.46–2.55 Å", 0.21], [-1.2, -0.5, -3.0, "5 Ga at 2.50–3.07 Å", 0.19], [-1.1, -0.5, -7.1, "5 Ga at 2.50–3.08 Å", 0.18], [5.3, 1.2, 14.7, "4 Ga at 2.57–3.10 Å", -0.02], [14.7, -5.6, 0.1, "4 Ga at 2.56–2.58 Å", -0.04, "between the dislocations"]]}, "structures_in_r²SCAN": {"about": "Of the main states. Atoms are given in Å from the guest, with z along the line, and at the core y normal to {111}. The crystal's nearest neighbours are 2.45 Å apart. A Löwdin charge depends on its basis, and suits only a comparison of the two places.", "clean_core": {"period_ang": 8.02, "in_8.02_ang_of_line": {"rings_of_3_4_5_or_7_atoms": {"4": 2, "5": 7, "7": 6}, "atoms_without_their_four_usual_neighbours": {"As bonded to 5 Ga": 2, "Ga bonded to 3 As and 1 Ga": 6}}, "shortest_and_longest_bonds_ang": {"Ga–As": [2.38, 2.72], "Ga–Ga": [2.4, 2.47]}, "least_and_greatest_bond_angle_deg": [75, 157]}, "at_the_core": {"ang_from_the_core's_middle": 3.8, "side": "level with its middle", "clean_site's_Voronoi_volume_percent_over_the_crystal's": -5.3, "clean_site's_neighbours": {"Ga": 4}, "electron's_potential_energy_at_the_clean_site_over_the_far_atoms'_eV": 0.29, "nearest_atoms": "4 Ga at 2.49–2.55 Å", "ang_off_its_site": 0.01, "host_atoms_that_moved_over_0.3_bonds": 0, "Lowdin_charge_e": 0.02, "moment_added_to_the_cell_muB": 0.0, "charge_correction_eV": 0.05, "atoms": ["Se 0.00 0.00 0.00", "Ga 0.00 -2.49 -0.01", "Ga -1.14 0.82 -2.09", "Ga -1.14 0.84 2.08", "Ga 2.13 1.41 0.00", "Ga 0.98 3.51 -0.02", "As 1.25 -2.97 -2.02", "As 1.27 -3.00 1.97", "As -0.76 3.24 1.99", "As -0.78 3.23 -1.99", "As -3.36 -0.14 -1.99", "As -3.36 -0.14 2.00", "As 0.02 -0.04 4.01", "As 0.02 -0.04 -4.02", "As 3.39 0.89 -2.00", "As 3.39 0.90 2.02", "As -2.25 -3.40 0.01", "Ga 3.40 -1.61 2.00", "Ga 3.40 -1.61 -1.99"]}, "in_the_perfect_crystal": {"nearest_atoms": "4 Ga at 2.56–2.57 Å", "ang_off_its_site": 0.0, "host_atoms_that_moved_over_0.3_bonds": 0, "Lowdin_charge_e": 0.0, "moment_added_to_the_cell_muB": 0.0, "charge_correction_eV": 0.06, "atoms": ["Se 0.00 0.00 0.00", "Ga 2.42 0.86 0.00", "Ga -1.21 0.85 2.09", "Ga -1.21 0.86 -2.09", "Ga 0.00 -2.57 0.00", "As -1.15 3.29 2.00", "As -3.49 -0.01 -2.00", "As -3.49 -0.01 2.00", "As -1.15 3.29 -2.00", "As 3.47 -0.01 -2.02", "As -2.33 -3.27 0.00", "As 0.01 -0.01 -4.02", "As 0.01 -0.01 4.02", "As 3.47 -0.01 2.02", "As 2.31 3.29 0.00", "As 1.17 -3.27 2.02", "As 1.17 -3.27 -2.02"]}}, "run_times": ["r²SCAN relaxation of the host alone in the dipole's cell, with a search for lower electronic states, in our DFT code (616 atoms): 56 s on one H200.", "a search of a defect's sites and shapes, with the learned potential PET-MAD, 2 runs (576 to 616 atoms): 237 to 330 s each on 16 vCPUs (AMD EPYC, AMD EPYC 9755).", "r²SCAN relaxation of the defect in the dipole's cell, with a search for lower electronic states, in our DFT code, 15 runs (616 atoms): 58 to 172 s each on one H100.", "relaxations with a learned potential, and not DFT, 6 runs (576 to 616 atoms): 4 to 9 s each on one shared H100.", "HSE06 single point of the defect in the dipole's cell, with a search for lower electronic states, in our DFT code (616 atoms): 148 s on one H100.", "HSE06 single point of the host alone in the dipole's cell, with a search for lower electronic states, in our DFT code (616 atoms): 108 s on one H200.", "r²SCAN relaxation of carriers that the clean core traps, in the dipole's cell, with a search for lower electronic states, in our DFT code, 2 runs (616 atoms): 59 to 102 s each on one H200.", "HSE06 single point of carriers that the clean core traps, in the dipole's cell, with a search for lower electronic states, in our DFT code (616 atoms): 102 s on one H200.", "dielectric-dependent r²SCAN hybrid single point of the defect in the dipole's cell, with a search for lower electronic states, in our DFT code (616 atoms): 183 s on one H100.", "dielectric-dependent r²SCAN hybrid single point of the host alone in the dipole's cell, with a search for lower electronic states, in our DFT code (616 atoms): 134 s on one H200.", "r²SCAN relaxation of the host alone in the perfect supercell, with a search for lower electronic states, in our DFT code (576 atoms): 41 s on one H100.", "r²SCAN relaxation of the defect in the perfect supercell, with a search for lower electronic states, in our DFT code, 3 runs (576 atoms): 50 to 105 s each on one H100.", "HSE06 single point of the defect in the perfect supercell, with a search for lower electronic states, in our DFT code (576 atoms): 120 s on one H100.", "HSE06 single point of the host alone in the perfect supercell, with a search for lower electronic states, in our DFT code (576 atoms): 87 s on one H200.", "dielectric-dependent r²SCAN hybrid single point of the defect in the perfect supercell, with a search for lower electronic states, in our DFT code (576 atoms): 144 s on one H100.", "dielectric-dependent r²SCAN hybrid single point of the host alone in the perfect supercell, with a search for lower electronic states, in our DFT code (576 atoms): 114 s on one H200."]}